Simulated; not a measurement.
{"formula": "ZnGa3ON3", "space_group": "P1", "property": "point defect", "of": {"defect": "O vacancy", "site": ["O", "1a", 0.4846, 0.4846, 0.7016]}, "method": {"name": "r²SCAN supercell at one k-point, searched from several starting structures in PBEsol, corrected for its size, and set against HSE06's band edges", "program": "VASP 6.6.1, with our DFT code for the band edges and the permittivity, and pydefect 0.10.1 for the correction", "known_error": "Seven anion vacancies' levels were 0.6 eV from measured ones on average; formation energies were 0.5 eV off for Schottky and Frenkel pairs, nearly all in halides, and a like calculation of neutral oxygen vacancies was 0.8 eV off."}, "notes": ["The remaining notes are on the crystal's structure and ground state.", "The gap of an oxide of Zn, Cd, In or tetravalent Sn in r²SCAN is often half the real one."], "caution": "Some of these results are doubtful; see the notes after them.", "structure": {"cell": {"a": 6.395, "b": 6.395, "c": 10.393, "alpha": 90.03, "beta": 90.05, "gamma": 119.99}, "sites": [["Zn", "1a", 0, 0, 0], ["Zn", "1a", 0.1609, 0.8238, 0.2469], ["Zn", "1a", 0.4902, 0.496, 0.4992], ["Zn", "1a", 0.6615, 0.8387, 0.7503], ["Ga", "1a", 0.1494, 0.3239, 0.7559], ["Ga", "1a", 0.1569, 0.3376, 0.2557], ["Ga", "1a", 0.1579, 0.8303, 0.7543], ["Ga", "1a", 0.4832, 0.9973, 0.0055], ["Ga", "1a", 0.4829, 0.487, 0.0044], ["Ga", "1a", 0.5011, 0.0031, 0.5057], ["Ga", "1a", 0.6481, 0.828, 0.2561], ["Ga", "1a", 0.6577, 0.3231, 0.7541], ["Ga", "1a", 0.6584, 0.3285, 0.2543], ["Ga", "1a", 0.983, 0.4841, 0.5039], ["Ga", "1a", 0.985, 0.0023, 0.5061], ["Ga", "1a", 0.9913, 0.4963, 0.0042], ["O", "1a", 0.1554, 0.8286, 0.4501], ["O", "1a", 0.4846, 0.4846, 0.7016], ["O", "1a", 0.6442, 0.8216, 0.9498], ["O", "1a", 0.9831, 1.0011, 0.1995], ["N", "1a", 0.1498, 0.326, 0.4403], ["N", "1a", 0.1599, 0.338, 0.9402], ["N", "1a", 0.16, 0.8228, 0.9407], ["N", "1a", 0.4841, 0.9993, 0.69], ["N", "1a", 0.4898, 0.4957, 0.1915], ["N", "1a", 0.4992, 0.0016, 0.1899], ["N", "1a", 0.6564, 0.3294, 0.9406], ["N", "1a", 0.6594, 0.3262, 0.4404], ["N", "1a", 0.6602, 0.8367, 0.441], ["N", "1a", 0.9837, 0.4865, 0.19], ["N", "1a", 0.9896, 0.4962, 0.6905], ["N", "1a", 0.9998, 0.9996, 0.6908]], "relaxed_in": "r²SCAN", "starting_structure": "a calculated one from the Open Quantum Materials Database"}, "values": {"host_band_gap_eV": 2.61, "stable_charges": [2, 0], "further_charges_may_be_stable": true, "transition_levels": [{"charges": "+2/0", "above_valence_band_eV": 0.9, "below_conduction_band_eV": 1.71}], "formation_energy_with_fermi_level_at_valence_band_top_eV": {"+2": -0.25, "+1": 0.67, "0": 1.55}, "formation_energy_with_fermi_level_in_mid_gap_eV": 1.55, "growth_for_these_energies": {"chemical_potentials_from_elements_at_0_K_eV": {"O": -3.31}, "in_equilibrium_with": ["the phases into which the crystal would decompose, in its place", "elemental Zn", "solid GaN from the Materials Project", "solid ZnGaON from our own calculations", "solid ZnGa₂O₄ from the Materials Project"]}, "capture_of_a_carrier": {"charge_before": 2, "captures": "electron", "zero_phonon_line_eV": 1.68, "relaxation_energy_eV": 0.9, "mean_phonon_energy_meV": 38, "huang_rhys_factor": 23.9, "classical_barrier_to_nonradiative_capture_eV": 0.17, "emission_peak_if_radiative_eV": 0.79, "emission_width_at_300_K_eV": 0.55}}, "ground_state": {"method": "r²SCAN", "program": "our DFT code", "energy_above_hull_meV_per_atom": 32, "magnetic_order": "none"}, "notes_on_the_results": {"notes": ["Charges from +2 to 0 were calculated, in a supercell of 96 atoms whose images lie 11.1 Å apart. There, at one mean-value k-point, away from Γ, VASP relaxed nine defect structures with PBEsol, and then, with r²SCAN, the best at each charge that the defect held. A relaxation stops, often at its first step in the second functional, once it is predicted to gain under 4 meV more in the first or 8 meV in the second, and that gain is counted. One that runs out of steps may have up to 50 meV left. The size correction (after Kumagai and Oba) uses a static permittivity of 9.6 to 10.9 by axis. Of three sites it is on the one that is lowest at a charge of +2, by 0.06 and 0.63 eV in PBEsol. Its other charges were started only there, and on another site its levels may differ. Of the four sites that O has, only three were calculated.", "Aligned by the mean electrostatic potential, HSE06's valence-band top lies 0.64 eV below r²SCAN's, and its conduction-band bottom 0.30 eV above r²SCAN's, whose gap is 1.67 eV with the supercell's settings. Unless it is said below, a deep level stays put while those edges move, so its depth changes by that edge's shift.", "The level (+2/0) takes more than one electron at once, but there the charge +1 lies 0.02 eV higher, so near that a negative U isn't shown.", "At a charge of +2, its 2 nearest Ga (at first 1.94 Å away) move about 0.35 Å outwards, and its 2 nearest Zn (at first 2.02 to 2.10 Å away) move about 0.25 Å outwards. At a charge of 0, its 2 nearest Ga (at first 1.94 Å away) move about 0.1 Å inwards, and its 2 nearest Zn (at first 2.02 to 2.10 Å away) move about 0.15 Å inwards.", "By these energies the crystal can't form from N₂ and O₂ at 1000 K and 1 bar (−1.03 eV for N and −1.10 eV for O), so, of the growths that its competing phases allow, the one that needs the least of those gases is taken, whether or not it is the best. These energies put the crystal 32 meV per atom above its competing phases of other formulas, so it is taken as level with them, which narrows the chemical potentials' range or fixes them.", "At a charge of +2 the defect can capture an electron from the conduction-band bottom, which frees 1.68 eV. The atoms then move, by 3.9 amu^½ Å in mass-weighted distance, and give 0.90 eV to phonons, so the emission peaks at 0.79 eV. Of that relaxation, 0.17 eV is the correction for the cell's size, mostly for the ions' polarisation beyond it. The motion and its forces are only those within the cell. By the forces that set off that motion, the phonons' mean energy is 38 meV, and so the Huang–Rhys factor is 24. That makes the band 0.43 eV wide at half its height in the cold, and 0.55 eV at 300 K. The two states' parabolas cross 0.17 eV up, which is the classical barrier to capture without light. Any error in HSE06's gap passes into these energies. This capture is at the level (+2/+1), 0.93 eV above the valence-band top and 1.68 eV below the conduction-band bottom. That isn't among the levels above, since the state at a charge of +1 misses being stable by 0.02 eV where it comes nearest. In that state, with one unpaired electron and 51% of the atoms' spin on two Ga, one Zn and three N, its 2 nearest Ga (at first 1.94 Å away) move about 0.1 Å outwards, and its 2 nearest Zn (at first 2.02 to 2.10 Å away) move about 0.05 Å outwards. Stiff modes rule the phonons' mean energy, so the Huang–Rhys factor is a lower bound. In our tests in GaN, this method's emission peaks were 0.15 to 0.9 eV too low.", "No run was made at a negative charge, since the search stops where PBEsol shows no level of the defect's own for more electrons, so such a state isn't ruled out.", "With the Fermi level less than 0.13 eV above the valence-band top its energy is below zero, so it would form until it had pushed the Fermi level back.", "HSE06 often makes so wide a gap too narrow, by a few tenths of an eV or, in the widest, by over 2 eV, so levels may lie further from one edge or both than is given, and one just inside the true gap may be missed. The edges' error also passes into the formation energies of charged states, and of those with a shallow or localised carrier."]}, "run_times": {"this_property": ["Our DFT code, r²SCAN single point (32 atoms, 32 k-points): 27 s on 4 vCPUs (Intel Xeon 6975P-C).", "Our DFT code, HSE06 single point (32 atoms, 32 k-points): 8.1 min on 16 vCPUs (AMD EPYC).", "Our DFT code, r²SCAN single point with band energies (32 atoms, 60 k-points, bands at 4 k-points): 56 s on 16 vCPUs (Intel Xeon).", "Our DFT code, r²SCAN DFPT Γ-point phonons, permittivity and Born charges with their ground state (32 atoms, 60 k-points, 120-point k-mesh for the density and further k-points of its own for the field's response): 13 min on 16 vCPUs (AMD EPYC).", "pydefect, finite-size charge corrections, 10 runs: 2 to 3 s each on 4 vCPUs (AMD EPYC), summing to 26 s.", "Its runs, timed or not, include those on the perfect crystal, and any on an element, but not those behind its hull of competing phases."]}}